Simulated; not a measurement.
{"formula": "ScHfNiCu", "space_group": "F-43m", "property": "Bader charges", "method": {"name": "r²SCAN, with Bader's analysis of the density", "program": "our DFT code", "known_error": "In our tests on over 100 crystals, our DFT code's and VASP's mean charges of an element differed by 0.01 e in the median, and by about 0.3 e at most, in perchlorates, where our DFT code's match a calculation with all the electrons."}, "notes": ["A Bader charge is not an oxidation state: in a salt it's usually smaller, and in an alloy it also counts how the atoms share the space.", "Our own script averages the atoms' charges, and gives any maximum of the density on a bond between two like atoms of a non-metal or metalloid to those atoms.", "Electrons between the atoms, as in an electride, count as an atom's unless the density has a maximum there.", "The values leave out spin–orbit coupling."], "structure": {"cell": {"a": 6.378}, "sites": [["Sc", "4a", 0, 0, 0], ["Hf", "4b", 0.5, 0.5, 0.5], ["Ni", "4c", 0.25, 0.25, 0.25], ["Cu", "4d", 0.75, 0.75, 0.75]], "relaxed_in": "r²SCAN", "starting_structure": "a calculated one from the Open Quantum Materials Database"}, "values": {"mean_charges_e": {"Sc": 1.53, "Hf": 1.35, "Ni": -1.59, "Cu": -1.29}, "mean_basin_volumes_Å3": {"Sc": 10.7, "Hf": 15.4, "Ni": 20.0, "Cu": 18.8}}, "ground_state": {"method": "r²SCAN", "program": "our DFT code", "energy_above_hull_meV_per_atom": 85, "magnetic_order": "none"}, "run_times": {"this_property": ["Our DFT code, r²SCAN single point with Bader charges (4 atoms, 15×15×15 k-mesh): 15 s on 4 vCPUs (AMD EPYC)."]}}